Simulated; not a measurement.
{"formula": "Sr2NdCu2NbO8", "space_group": "I4/mcm", "property": "band gap and magnetic moments under pressure", "method": {"name": "r²SCAN, from cells of slightly less and more volume with the shape and atoms relaxed, at 0 K", "program": "our DFT code", "known_error": "In our tests of r²SCAN on nine mostly stiff crystals without moments, the gap's dE/d ln V was on average 1.0 eV from the measured one and its dE/dP 7 meV per GPa, though a soft crystal's error per GPa can be many times that, and those tests say nothing of a magnet's slopes; none of those tests used our PAW files with 4f in the core."}, "notes": ["With 4f held in the core, the band edges are those of the other electrons, and the real crystal may have a 4f level between them.", "The remaining notes are on the crystal's structure and ground state.", "Nd is calculated as trivalent, with its 4f electrons held in the core, so their moment and levels are left out. Its PAW file is pslibrary's, regenerated with an added f projector that was set by agreement with VASP.", "r²SCAN can choose the wrong magnetic order, or give one to a crystal that really has none."], "caution": "Some of these results are doubtful; see the notes after them.", "values": {"gap_slope_with_pressure_meV_per_GPa": 4.0, "gap_slope_with_log_volume_eV": -0.57, "least_direct_gap_slope_with_log_volume_eV": 0.05, "log_moment_slope_with_log_volume": 0.27, "hydrostatic_bulk_modulus_GPa": 141}, "structure": {"cell": {"a": 5.487, "c": 23.42}, "sites": [["Sr", "8g", 0, 0.5, 0.099], ["Nd", "4b", 0, 0.5, 0.25], ["Cu", "8f", 0, 0, 0.1779], ["Nb", "4c", 0, 0, 0], ["O", "8f", 0, 0, 0.0832], ["O", "8h", 0.1852, 0.6852, 0], ["O", "16l", 0.2484, 0.7484, 0.3162]], "relaxed_in": "r²SCAN", "starting_structure": "a calculated one from the Open Quantum Materials Database"}, "ground_state": {"method": "r²SCAN", "program": "our DFT code", "energy_above_hull_meV_per_atom": 0, "band_gap_eV": 0.54, "magnetic_order_without_4f_moments": "antiferromagnetic"}, "notes_on_the_results": {"notes": ["With 2% less and more volume (steps of 0.02 in ln V), and the shape and atoms relaxed, in the same magnetic order, the pressure changes by +2.96 and −2.69 GPa, which is a bulk modulus of 141 GPa. Each 1% of volume changes a by 0.26% and c by 0.48%.", "The r²SCAN gap changes by +11 meV when squeezed and by −11 meV when stretched, so dE/d ln V is −0.57 eV and dE/dP is 4.0 meV per GPa.", "The least direct gap changes by 0 meV when squeezed and by +2 meV when stretched, so its dE/d ln V is 0.05 eV and its dE/dP is −0.4 meV per GPa. The two sides differ, so that slope is rough.", "The integral of the spin density's size, which is 0.10 μB per atom, changes by −0.59% when squeezed and by +0.49% when stretched, so d ln m/d ln V is 0.27.", "A slope of under 1 eV in the volume is within the method's error, so even its sign is unsure.", "The remaining notes are on the crystal's structure and ground state.", "Without a U, the gap in r²SCAN of a compound with moments on an open d shell can be several times too narrow."]}, "run_times": {"this_property": ["Our DFT code, r²SCAN relaxation in a fixed cell, 5 runs (28 atoms, 100 k-points, spin-polarised): from 21 s (1 step) to 52 s (5 steps) on 16 vCPUs (AMD EPYC), summing to 3.1 min.", "Our DFT code, r²SCAN single point with band energies, 3 runs (28 atoms, 100 k-points, bands at 25 k-points, spin-polarised): 23 to 29 s each on 16 vCPUs (AMD EPYC), summing to 79 s.", "Together these used 71 vCPU-minutes."]}}